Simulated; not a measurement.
{"formula": "RhPt12In3", "space_group": "P4/mmm", "property": "magnetic ground state among collinear orders", "method": {"name": "r²SCAN", "program": "dft", "known_error": "On metals with no moment on V to Ni or in an f shell in our tests, it told rightly whether a magnet has a net moment or is an antiferromagnet in 4 of 7, gave moments to 7 of 18 that have no magnetic order, and made weak magnets' moments several times too large. Its competing phases and elements may have used any of our builds. Put on one zero, their energies agreed within 0.13 meV per atom in nine of ten, but about one magnetic run in fifty ended in another state."}, "notes": ["The moments are spins alone, and a site's is that within a sphere whose radius is about 0.4 of its atom's shortest bond.", "A label such as Pt1 counts that element's sites, in the structure's order.", "The values with spin–orbit coupling rest on a further run, with no atom moved and the spins started along c. All the others leave it out.", "The magnetic orders were compared without spin–orbit coupling, which is strong on Rh, and can change which is lowest.", "r²SCAN can give a metal moments that are too large, or that the real one lacks, and can choose the wrong order."], "caution": "Some of these results are doubtful; see the notes after them.", "values": {"magnetic_order": "ferromagnetic", "kind_of_order_is_decided_in_this_method": false, "net_moment_μB_per_formula_unit": 2.37, "magnetisation_T": 0.11, "site_moments_μB": {"Rh": 1.03, "Pt1": 0.28, "Pt3": 0.05, "Pt4": 0.24}, "spin_polarisation_at_fermi_level_percent": -6, "with_spin_orbit": {"sizes_of_spin_moments_μB": {"Rh": 0.83, "Pt": {"from": 0.01, "to": 0.18}}, "net_spin_moment_μB_per_formula_unit": 1.8}, "without_it_on_the_same_k_points": {"sizes_of_spin_moments_μB": {"Rh": 1.01, "Pt": {"from": 0.03, "to": 0.25}}, "net_spin_moment_μB_per_formula_unit": 2.37}, "list_of_orders": [{"order": "parallel spins", "energy_meV_per_magnetic_atom": 0}, {"order": "spins opposed in none of the Rh–Rh pairs at 4.00 Å and all at 15.91 Å", "energy_meV_per_magnetic_atom": 2.9}, {"order": "spins opposed in all of the Rh–Rh pairs at 4.00 Å and all at 15.91 Å", "energy_meV_per_magnetic_atom": 32}, {"order": "spins opposed in all of the Rh–Rh pairs at 4.00 Å and none at 15.91 Å", "energy_meV_per_magnetic_atom": 33}]}, "structure": {"cell": {"a": 3.997, "c": 15.909}, "sites": [["Rh", "1a", 0, 0, 0], ["Pt", "1c", 0.5, 0.5, 0], ["Pt", "1d", 0.5, 0.5, 0.5], ["Pt", "2h", 0.5, 0.5, 0.246], ["Pt", "4i", 0, 0.5, 0.1198], ["Pt", "4i", 0, 0.5, 0.3733], ["In", "1b", 0, 0, 0.5], ["In", "2g", 0, 0, 0.2478]], "relaxed_in": "r²SCAN", "starting_structure": "a calculated one from the Alexandria database"}, "ground_state": {"method": "r²SCAN", "program": "dft", "energy_above_hull_meV_per_atom": 10}, "notes_on_the_results": {"notes": ["By their coarse meshes of k-points, the list's energies can be several meV off.", "The polarisation is averaged over about 0.1 eV, and is negative since it favours the minority spin.", "The magnetic order is undecided, since the lowest states are too close to rank with confidence. One of them has opposed spins and no net moment, and the values are for another.", "This is the lowest state found from eight collinear starts. The list's distances and energies, per Rh, are from rougher runs with fewer k-points, on the structure relaxed from parallel spins. With the full k-points, and relaxed only where that promised a gain, the best other state lies 0.6 meV per Rh higher. The list leaves out further states, from +39 up."]}}